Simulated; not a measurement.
{"formula": "Ga0.255Al0.745As", "space_group": "F-43m", "property": "random alloy", "of": {"alloy": "Ga1-xAlxAs", "x": 0.745}, "method": {"name": "r²SCAN on a special quasirandom cell of 110 atoms, at 0 K and without the entropy of mixing; the gap is HSE06's without spin–orbit coupling, self-consistent on one k-point, plus what a dense mesh adds in the end members, and with degenerate band edges averaged", "program": "The DFT code, and icet 4.0 for the arrangement", "known_error": "In our tests on 14 alloys of tetrahedral semiconductors, the gap (with spin–orbit coupling, where that was calculated) was on average 0.2 eV narrower than the measured one (mostly at low temperature); outside the nitrides the bowing was on average 0.1 eV off, and usually too small; and six alloys' interaction parameters lay on average 0.03 eV from those fitted to phase diagrams, usually above."}, "notes": ["The gap with spin–orbit coupling is HSE06's, less the 0.10 eV that the coupling takes from the end members' gaps in r²SCAN, in proportion.", "The distances are means over each shared site's 4 nearest atoms.", "The formation energy is relative to fcc Al, α-Ga and black As (not its usual form).", "Our list of phases has no other structure of this formula, so none was compared."], "values": {"band_gap_eV": 2.08, "band_gap_with_spin_orbit_eV": 1.98, "gap_type": "indirect", "valence_top_at": "Γ", "conduction_bottom_at": "X", "least_direct_gap_eV": 2.39, "bowing_at_this_x_eV": 0.06, "end_members_gaps_in_this_structure_eV": {"GaAs": 1.36, "AlAs": 2.09}, "mixing_energy_meV_per_atom": 2.5, "interaction_parameter_eV_per_shared_site": 0.026, "formation_energy_eV_per_atom": -0.58, "density_g_per_cm3": 4.1, "volume_Å3_per_atom": 22.85, "volume_above_vegards_law_percent": 0.0, "mean_nearest_neighbour_distances_Å": {"Ga–As": 2.46, "Al–As": 2.46}}, "structure": {"cell": {"a": 5.676}, "sites": [[{"Ga": 0.255, "Al": 0.745}, "4a", 0, 0, 0], ["As", "4c", 0.25, 0.25, 0.25]], "relaxed_in": "r²SCAN", "starting_structure": "one between the relaxed GaAs and AlAs, both begun in the structure of GaAs, which is a measured one from the Crystallography Open Database"}, "ground_state": {"method": "r²SCAN", "program": "dft", "energy_above_hull_meV_per_atom": 2}, "notes_on_the_results": {"notes": ["The bowing is of the gap from Γ to X, which is 2.07 eV in GaAs and 2.09 in AlAs.", "The structure is the supercell's average, in GaAs's symmetry, and the atoms lie up to 0.01 Å from its sites. A learned potential took the relaxation's first steps, and DFT finished it."]}, "run_times": {"this_property": ["r²SCAN single point, 6 runs (2 atoms): from 1 s (9×9×9 k-mesh) to 4 s (440 k-points) on 4 vCPUs, summing to 17 s.", "r²SCAN relaxation, 2 runs (2 atoms): 2 s (6×6×6 k-mesh, 2 steps) and 4 s (7×7×7 k-mesh, 4 steps) on 4 vCPUs.", "r²SCAN relaxation (110 atoms, 2×2×2 k-mesh, 3 steps): 9.8 min on 16 vCPUs (AMD EPYC).", "r²SCAN single point with band energies, 8 runs (2 atoms): from 1 s (8×8×8 k-mesh, bands at 2 k-points) to 3 s (6×6×6 k-mesh, bands at 11 k-points) on 4 vCPUs, summing to 13 s.", "r²SCAN single point with band energies (110 atoms, 1 k-point, bands at 4 k-points): 5.9 min on 16 vCPUs (Intel Xeon).", "The learned potential PET-MAD, relaxations of the shaken end members, with the choice of their supercell (110 atoms): 42 s on 4 vCPUs (Intel Xeon).", "HSE06 single point with band energies, 4 runs (2 atoms, bands at 3 k-points): from 6 s (6×6×6 k-mesh) to 17 s (55 k-points) on 16 vCPUs, summing to 53 s.", "icet and the learned potential PET-MAD, search for a special quasirandom structure, and its relaxation to start DFT from (110 atoms): 28 s on 4 vCPUs (Intel Xeon).", "r²SCAN+SOC single point with band energies, 2 runs (2 atoms, 55 k-points, bands at 3 k-points): 7 to 10 s each on 4 vCPUs.", "HSE06 single point with unfolded bands (110 atoms, 1 k-point, bands at 2 k-points): 25 min on 32 vCPUs (AMD EPYC).", "Together these used 18 vCPU-hours.", "Its runs, timed or not, include those on its pure end members."]}}